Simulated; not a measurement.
{"material": "amorphous Hf₁₈Ti₇Te₇₅ oxide", "nominal_atomic_percent": {"Hf": 6.0, "O": 66.67, "Te": 25.0, "Ti": 2.33}, "how_its_cells_were_made": "The learned potential PET-MAD-S 1.6 cooled 6 melts of about 100 atoms (starting temperature 3000 to 3200 K) at 66 to 71 K/ps, with its pressure corrected to DFT's, to 45% of their starting temperature, and then to 300 K in a few ps. VASP, in r²SCAN+rVV10 without spin, then relaxed each glass's atoms and volume at 0 K. Springs kept the hot anions from pairing. So fast a quench leaves more disorder than a real glass has, and the composition may really crystallise or unmix.", "cell": "Number 5 of 6. One cell's values scatter about the glass's.", "atoms_in_the_cell": {"Hf": 6, "O": 68, "Te": 25, "Ti": 3}, "structure": {"method": "A learned potential's quench, last relaxed in r²SCAN+rVV10 by our DFT code.", "cubic_cell_side_angstrom": 11.571, "positions_angstrom": {"Hf": [[0.27, 4.79, 5.87], [6.03, 6.15, 6.61], [10.52, 8.07, 1.2], [8.13, 4.67, 4.52], [9.85, 9.69, 9.89], [5.89, 8.33, 9.17]], "O": [[4.59, 4.99, 7.39], [0.43, 0.51, 6.79], [6.91, 8.35, 3.08], [3.07, 4.11, 9.54], [1.93, 8.91, 8.89], [10.23, 3.19, 2.83], [7.89, 1.77, 1.05], [1.42, 6.68, 10.34], [10.24, 10.04, 0.33], [0.35, 4.25, 10.48], [4.65, 6.87, 5.13], [4.4, 10.63, 7.15], [7.62, 6.72, 5.24], [3.94, 0.17, 3.27], [5.28, 10.15, 9.82], [11.43, 10.72, 9.13], [8.46, 7.92, 0.96], [9.97, 5.16, 5.23], [8.61, 0.41, 3.5], [11.39, 7.24, 2.89], [4.84, 5.1, 0.17], [3.9, 2.99, 3.36], [10.66, 7.98, 10.69], [5.52, 8.71, 0.99], [0.93, 8.85, 0.98], [3.33, 9.95, 1.37], [5.26, 2.53, 1.05], [0.15, 2.04, 11.46], [4.02, 7.48, 9.93], [8.04, 9.6, 4.98], [6.71, 8.92, 7.27], [2.53, 9.09, 5.9], [4.48, 1.02, 8.98], [6.05, 2.51, 7.48], [7.68, 9.42, 9.88], [6.67, 6.5, 8.48], [8.43, 2.72, 5.01], [2.27, 11.42, 8.3], [10.66, 0.56, 1.9], [7.3, 3.59, 2.69], [2.03, 4.4, 6.85], [2.52, 7.97, 3.11], [1.26, 1.8, 2.35], [10.01, 8.52, 8.21], [5.9, 4.71, 4.81], [4.52, 7.87, 7.48], [6.48, 7.08, 10.83], [9.92, 9.56, 2.77], [5.95, 11.34, 1.41], [1.35, 2.38, 8.72], [8.98, 11.56, 10.02], [7.77, 3.88, 9.37], [11.45, 6.19, 7.41], [6.59, 11.46, 5.95], [9.27, 0.49, 6.27], [2.53, 1.24, 10.93], [1.3, 6.4, 5.0], [6.96, 0.15, 8.32], [7.59, 4.66, 6.68], [0.97, 3.73, 4.19], [10.89, 6.02, 0.63], [2.5, 3.68, 0.64], [11.02, 3.07, 6.74], [7.5, 4.98, 0.14], [10.26, 8.02, 5.62], [8.7, 5.51, 2.65], [4.17, 5.5, 2.6], [4.36, 1.53, 5.74]], "Te": [[4.39, 9.11, 5.99], [6.46, 1.73, 2.27], [5.02, 10.06, 2.39], [9.73, 1.39, 4.7], [8.69, 4.01, 1.37], [6.21, 5.19, 10.26], [0.78, 0.62, 0.88], [3.15, 1.51, 4.29], [7.82, 3.05, 7.69], [9.76, 7.0, 7.12], [0.43, 3.63, 2.42], [0.95, 10.23, 7.65], [11.15, 6.03, 10.33], [8.56, 8.04, 4.09], [2.61, 8.15, 1.21], [11.29, 1.74, 8.04], [6.76, 7.25, 1.35], [9.16, 10.98, 1.75], [4.08, 5.16, 4.45], [7.07, 11.28, 10.16], [7.93, 10.38, 6.78], [3.4, 3.53, 7.77], [3.39, 11.37, 9.89], [2.58, 7.13, 8.81], [0.86, 8.02, 4.25]], "Ti": [[4.13, 3.99, 1.36], [1.74, 3.11, 10.55], [5.35, 0.66, 7.14]]}}, "density": {"method": "The volume that VASP's r²SCAN+rVV10 gave after the learned potential's quench.", "known_error": "It was 4% from the measured density (root mean square) in 45 oxide glasses and dense films.", "g_per_cm3": 5.89}, "thermal_conductivity": {"method": "Calculated by the harmonic theory of Allen and Feldman, in r²SCAN+rVV10 without spin, by our plane-wave PAW DFT code. That relaxed the cell's atoms again at its volume, to 0.003 eV/Å, and found its force constants by perturbation theory, at 500 eV and Γ. They were interpolated to 4×4×4 wavevectors, with the long-ranged forces of the Born charges. A mode's diffusivity sums its couplings to the others by the heat flux, and we gave that sum's delta function a Gaussian's standard deviation of 0.93 meV, which is four spacings of the lower half of the modes. The modes have Bose–Einstein statistics, and the structure is frozen at every temperature. Anharmonicity, the long free paths of sound waves, any electrons' heat and a film's interfaces are left out.", "known_error": "It usually reads low, and it failed its check on films. For about 55 bulk oxide glasses at room temperature, it gave a median 0.8 of the measured value, and 0.65 to 1.1 for eight in ten. About a quarter of those were measured as diffusivities, which we multiplied by our own heat capacities. For 19 oxide and nitride films the median was 0.8 too, but that range was 0.5 to 1.6, and it predicted the changes between one laboratory's films no better than assuming none. In–Zn and In–Ga–Zn oxides read 0.45 to 0.75, and no oxide of Hf or Zr could be checked. Other temperatures are nearly unchecked, and the cold values can be much lower still, as Si₃N₄'s was at 100 K.", "at_300_k_w_per_m_k": 0.574, "along_x_y_and_z_at_300_k_w_per_m_k": [0.546, 0.575, 0.6], "by_temperature_w_per_m_k": {"100 K": 0.325, "150 K": 0.42, "200 K": 0.488, "250 K": 0.538, "300 K": 0.574, "400 K": 0.621, "500 K": 0.648, "600 K": 0.664}}, "dielectric_response": {"method": "Perturbation theory in r²SCAN+rVV10 by our DFT code, on a shifted 2×2×2 mesh, with the ions' part from the harmonic modes at Γ. One soft mode can dominate that part in a cell.", "known_error": "These weren't themselves checked against measurements. In 356 oxide cells both constants were a median 2% above those of a method in VASP, whose static constant erred by about 25% against measured oxides. That one was 1.6 to 1.8 times too high for five of nine films with much La or Zr, and only 0.4 to 0.6 of the four highest measured constants, those of Nb₂O₅, SrTa₂O₆, LaLuO₃ and a bismuth borate.", "electronic_dielectric_constant": 4.52, "static_dielectric_constant": 22.9, "mean_born_charges_e": {"Hf": 5.5, "O": -2.3, "Te": 4.3, "Ti": 5.38}}, "run_times": ["r²SCAN+rVV10 relaxation, perturbation theory with a field and Allen–Feldman sums in our DFT code (102 atoms): 861 s on 16 vCPUs (AMD EPYC)."]}